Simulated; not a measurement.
{"formula": "La2O3", "space_group": "Ia-3", "property": "point defect", "of": {"defect": "interstitial H"}, "method": {"name": "r²SCAN supercell at one k-point, searched from several starting structures in PBEsol, corrected for its size, and set against HSE06's band edges, with the energies of the states that are stable or nearly so from a larger supercell of 160 atoms", "program": "VASP 6.6.1, with our DFT code for the band edges and the permittivity, and pydefect 0.10.1 for the correction", "known_error": "Hydrogen's levels were 0.07 eV from measured ones on average in eight semiconductors, though in wide gaps it came out deep where a shallow state is also seen; formation energies were 0.5 eV off for Schottky and Frenkel pairs, nearly all in halides, and a like calculation of neutral oxygen vacancies was 0.8 eV off; those tests had no larger supercell."}, "notes": ["Only its likeliest places were calculated, so a lower one may have been missed. Only the nearest neighbours are listed, so longer bonds may be left out. HSE06 often makes so wide a gap too narrow, by a few tenths of an eV or, in the widest, by over 2 eV, so levels may lie further from one edge or both than is given, and one just inside the true gap may be missed. The edges' error also passes into the formation energies of charged states, and of those with a shallow or localised carrier.", "The remaining notes are on the crystal's structure and ground state.", "The gap in r²SCAN is typically 20 to 30% too narrow, by our tests."], "caution": "Some of these results are doubtful; see the notes after them.", "structure": {"cell": {"a": 11.379}, "sites": [["La", "8a", 0, 0, 0], ["La", "24d", 0.2789, 0, 0.25], ["O", "48e", 0.102, 0.1393, 0.6285]], "relaxed_in": "r²SCAN", "starting_structure": "a calculated one from the Materials Project"}, "values": {"host_band_gap_eV": 4.92, "stable_charges": [1, -1], "further_charges_may_be_stable": true, "transition_levels": [{"charges": "+1/-1", "above_valence_band_eV": 2.96, "below_conduction_band_eV": 1.96}], "formation_energy_with_fermi_level_at_valence_band_top_eV": {"+1": -1.91, "-1": 4.01}, "formation_energy_with_fermi_level_in_mid_gap_eV": 0.55, "growth_for_these_energies": {"favours_the_defect": "most", "chemical_potentials_from_elements_at_0_K_eV": {"H": -0.71}, "in_equilibrium_with": ["H₂ gas at 1000 K and 1 bar"]}}, "ground_state": {"method": "r²SCAN", "program": "our DFT code", "energy_above_hull_meV_per_atom": 0, "magnetic_order": "none"}, "notes_on_the_results": {"notes": ["Charges from +1 to −1 were calculated, in a supercell of 80 atoms whose images lie 11.4 Å apart. There, at one mean-value k-point, away from Γ, VASP relaxed 13 defect structures with PBEsol, and then, with r²SCAN, the best at each charge that the defect held. A relaxation stops, often at its first step in the second functional, once it is predicted to gain under 4 meV more in the first or 8 meV in the second, and that gain is counted. One that runs out of steps may have up to 50 meV left. The size correction (after Kumagai and Oba) uses a static permittivity of 17.3.", "Aligned by the mean electrostatic potential, HSE06's valence-band top lies 0.67 eV below r²SCAN's, and its conduction-band bottom 0.35 eV above r²SCAN's, whose gap is 3.90 eV with the supercell's settings. Unless it is said below, a deep level stays put while those edges move, so its depth changes by that edge's shift.", "With r²SCAN, VASP also relaxed the states that are stable or nearly so in a larger supercell, of 160 atoms whose images lie 16.1 Å apart, and corrected them likewise. That changed their energies by 0.00 eV at +1 and −0.01 eV at −1. The results include those changes, while the structures and any other state's energy are the first cell's. Counting from the valence-band top, the first cell alone gave (+1/−1) unsettled at 2.97 eV.", "The level (+1/−1) is where those two charges cross, but the charge 0 may be stable between them, since the search for a trapped electron found only one that has at most a quarter of its orbital on any one atom, and whose depth this method can't give. Such a carrier can still be a small polaron that one atom shares with its neighbours. By r²SCAN or r²SCAN+rVV10, with the self-interaction taken out, most that we examined had over two thirds of their orbital on seven atoms. The charge of −1 may not be stable at all, since the state at a charge of 0 may lie lower.", "At a charge of +1, it has 1 O at 0.98 Å. At a charge of −1, it has 4 La at 2.46 to 2.49 Å and 6 O at 2.72 to 2.76 Å.", "Much of the conduction-band bottom lies on La, whose 4f levels r²SCAN misplaces, so the defect's levels are less sure than usual.", "These further numbers aren't settled. A state at a charge of 0 isn't counted, since a carrier might trap itself more deeply. If it is counted, then by r²SCAN's own states, at +1, 0 and −1, the metastable (+1/0) lies 0.59 eV below the conduction-band bottom. At a charge of 0 the search for a trapped electron found one that is bound by 0.66 eV, but only 23% of it lies on its leading atom. The distortion that traps the electron costs 0.94 eV, so that its light would peak at 3.32 eV.", "H₂ is taken as no richer than at 1000 K and 1 bar, and all else is at 0 K. Steam and hydrogen's other gaseous compounds are counted only as solids at 0 K, so in a crystal that hydrogen reduces easily the true formation energy is higher. With the Fermi level less than 1.91 eV above the valence-band top, or less than 0.91 eV below the conduction-band bottom, its energy is below zero, so it would form until it had pushed the Fermi level back.", "Another form of this crystal is 3 meV per atom lower, so this one may be unstable to a distortion that this supercell can't hold."]}, "run_times": {"this_property": ["Our DFT code, r²SCAN single point (40 atoms, 3×3×3 k-mesh): 14 s on 4 vCPUs (AMD EPYC).", "Our DFT code, HSE06 single point with band energies (40 atoms, 2×2×2 k-mesh, bands at 2 k-points): 3.7 min on 16 vCPUs (AMD EPYC).", "Our DFT code, r²SCAN single point with band energies (40 atoms, 3×3×3 k-mesh, bands at 4 k-points): 11 s on 16 vCPUs (AMD EPYC).", "Our DFT code, r²SCAN DFPT Γ-point phonons, permittivity and Born charges with their ground state (40 atoms, 3×3×3 k-mesh, further k-points of its own for the field's response): 2.3 min on 16 vCPUs (AMD EPYC).", "pydefect, finite-size charge corrections, 23 runs: 2 to 6 s each on 4 vCPUs, summing to 60 s.", "Its runs, timed or not, include those on the perfect crystal, and any on an element, but not those behind its hull of competing phases."]}}